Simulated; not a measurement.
{"material": "Fm-3m Pt(100) on I4/mcm Cr₅B₃(101)", "family": "joints between two conductors", "design": {"substrate": "Cr5B3", "film": "Pt", "fit": 1}, "method": "One abrupt interface between two stoichiometric slabs in vacuum, at 0 K, with the film strained to the substrate. Indices are on the axes of each space group's standard setting. Each crystal was relaxed beforehand in r²SCAN+rVV10 in VASP. The learned potential PET-MAD ranked its faces and endings, and with D3 chose the arrangement, and but for magnetic metals and some other magnets set the film's thinning and inner displacements and each slab's far face, which DFT holds as they are. r²SCAN+rVV10 in our DFT code (PAW, 480 eV, dipole correction) relaxed up to 6 Å on each side of the interface, and the same atoms of each slab alone, for up to three pairs of endings. The values are those of the pair with the highest work of separation less the cost of its two cuts, which is the potential's less what the bare slabs gain in DFT.", "check_against_measurements": {"summary": "The works were compared with published values for 30 pairs. The 6 pairs of solid elements, whose values rest on estimated surface energies, were 0.27 J/m² off (root mean square), but the 24 of a metal on a carbide, nitride or boride, mostly measured as liquid drops and then raised by 28% (the median by which the solid metals' calculated surface energies exceed their liquids' measured surface tensions), were 1.3 J/m² too high on average, and their differences hardly beat predicting none (1.15 against 1.26 J/m²). The work functions of 41 faces, nearly all of elements, were 0.31 eV off, and 0.11 eV too low on average. Works between other compounds, and the distance, are unchecked. About a fifth of the library was added after this comparison: most of its magnets, ordered alloys and semimetals, every crystal of over 24 atoms, and those with Pr, Nd or a noble gas.", "properties": {"work of separation": {"bar": "missed, with an error in a change of 1.18 J/m², against a bar of 0.45 and 1.44 for predicting no change", "least_change_taken_as_resolved": "1.45 J/m²"}, "contact potential": {"bar": "missed, with an error in a change of 0.41 eV, against a bar of 0.30 and 0.82 for predicting no change", "least_change_taken_as_resolved": "0.45 eV"}}}, "warnings": ["Nothing tests how far the two crystals would react in time, or whether this interface could be grown. Other faces, endings or oxygen contents can give very different values."], "substrate": {"formula": "Cr5B3", "space_group": "I4/mcm", "lattice_lengths_A": [5.404, 5.404, 9.836], "face": "(101)", "cells_in_the_ending": 1, "outer_planes_before_relaxing": "Cr, B at 0.3 Å, Cr₃ at 0.9 Å, B at 1.4 Å", "on_the_relaxed_bare_face": "each element's outermost atom lies at a depth of 0.0 Å for Cr and 0.1 Å for B", "bare_work_function_eV": 4.54}, "film": {"formula": "Pt", "space_group": "Fm-3m", "lattice_lengths_A": [3.935, 3.935, 3.935], "face": "(100)", "cells_in_the_ending": 1, "outer_planes_before_relaxing": "Pt, Pt at 2.0 Å", "note": "The lattice lengths are the unstrained crystal's, and the bare levels the strained film's.", "bare_work_function_eV": 5.84}, "fit": "4 cells of Pt(100) on 1 of Cr₅B₃(101), with [01-1] along [010], in 30.3 Å² and 64 atoms; the film is strained by +0.8% and −2.9% in the plane and +1.6% along its normal", "values": {"work_of_separation_J_per_m2": 5.72, "shortest_distance_across_A": 2.03, "contact_potential_eV": 1.3}, "standard_errors": {}, "definitions": {"work_of_separation_J_per_m2": "The energy to part the interface into two relaxed slabs, with the film still strained.", "shortest_distance_across_A": "The shortest distance between an atom of the substrate and one of the film.", "contact_potential_eV": "The film's work function less the substrate's, on the bare faces that join."}, "search": ["the learned potential PET-MAD, with D3's dispersion, relaxed 30 placings of 3 pairs of endings, and has a work of separation of 5.77 J/m² for this one", "Cr₅B₃ ends, before relaxing and in one cell of its face, in Cr, B at 0.3 Å, Cr₃ at 0.9 Å, B at 1.4 Å"], "other_endings": ["in the same DFT with Cr₅B₃ ending in B, Cr at 0.3 Å, B at 0.6 Å, Cr₃ at 1.2 Å, which ranks 0.23 J/m² behind: contact potential +0.97 eV and work of separation 5.50 J/m², with a bare work function of 4.87 eV for Cr₅B₃ and Pt–B nearest across (its joined cell's furthest atom, of Pt, moved 0.33 Å)", "in the same DFT with Cr₅B₃ ending in B, Cr₃ at 0.6 Å, B at 1.1 Å, Cr at 1.4 Å, which ranks 0.51 J/m² behind: contact potential +0.92 eV and work of separation 5.22 J/m², with a bare work function of 4.93 eV for Cr₅B₃ and Pt–B nearest across (its joined cell's furthest atom, of Cr, moved 0.28 Å)"], "bonding": "shortest distance across 2.03 Å (Pt–B, the film's atom first); contacts within 1.17 times their covalent radii and 0.7 Å of both atoms' shortest: Pt–B 3.3 per nm² at 2.03 Å, Pt–Cr 39.6 per nm² at 2.51–2.76 Å", "structure": {"cell_A": [[5.404, 0.0, 0.0], [2.702, 5.611, 0.0], [0.0, 0.0, 35.84]], "symbols": "B Cr B Cr Cr Cr B Cr B Cr B Cr Cr Cr B Cr B Cr B Cr Cr Cr B Cr B Cr B Cr Cr Cr B Cr B Cr B Cr Cr Cr B Cr Pt Pt Pt Pt Pt Pt Pt Pt Pt Pt Pt Pt Pt Pt Pt Pt Pt Pt Pt Pt Pt Pt Pt Pt", "substrate_atoms": 40, "positions_from_the_learned_potential_A": [[2.81, 2.64, 6.62], [6.5, 3.91, 6.79], [4.78, 0.12, 6.96], [3.6, 4.36, 7.47], [2.76, 0.44, 7.43], [4.44, 2.13, 7.73], [0.67, 0.78, 7.89], [1.76, 2.59, 8.41], [5.39, 3.92, 8.68], [7.19, 5.24, 9.04], [3.32, 1.4, 9.32], [1.75, 0.03, 9.72], [5.41, 1.71, 9.87], [3.62, 3.43, 10.0], [2.06, 2.02, 10.44], [6.33, 3.84, 10.73], [2.71, 5.18, 11.05], [3.63, 0.9, 11.38], [4.77, 2.7, 11.68], [0.93, 1.3, 12.12], [2.7, 3.01, 12.24], [4.48, 4.72, 12.36], [6.04, 3.31, 12.79], [7.18, 5.12, 13.09], [2.7, 0.84, 13.43], [4.47, 2.18, 13.73], [3.34, 3.99, 14.04], [1.78, 2.58, 14.48], [5.4, 4.29, 14.6], [0.94, 0.39, 14.74], [7.47, 4.62, 15.14], [3.63, 0.8, 15.48], [5.41, 2.13, 15.75], [3.6, 3.46, 16.09], [4.75, 5.27, 16.43], [6.34, 3.85, 16.74], [5.41, 0.04, 16.98], [1.79, 1.68, 17.13], [3.31, 0.14, 17.54], [4.44, 2.07, 17.65], [4.4, 2.28, 29.22], [3.04, 0.88, 27.28], [4.4, 2.28, 25.29], [3.04, 0.89, 23.29], [4.38, 2.31, 21.31], [3.02, 0.89, 19.4], [1.69, 2.28, 29.22], [5.75, 0.88, 27.28], [1.69, 2.28, 25.29], [5.75, 0.86, 23.3], [1.68, 2.34, 21.29], [5.79, 0.83, 19.34], [7.1, 5.09, 29.22], [5.75, 3.68, 27.28], [7.1, 5.08, 25.29], [5.74, 3.69, 23.29], [7.09, 5.06, 21.27], [5.59, 3.7, 19.23], [4.4, 5.09, 29.22], [3.04, 3.68, 27.28], [4.4, 5.08, 25.29], [3.03, 3.69, 23.29], [4.37, 5.06, 21.31], [2.83, 3.72, 18.65]], "relaxed_positions_A": [[2.81, 2.64, 6.62], [6.5, 3.91, 6.79], [4.78, 0.12, 6.96], [3.6, 4.36, 7.47], [2.76, 0.44, 7.43], [4.44, 2.13, 7.73], [0.67, 0.78, 7.89], [1.76, 2.59, 8.41], [5.39, 3.92, 8.68], [7.19, 5.24, 9.04], [3.32, 1.4, 9.32], [1.75, 0.03, 9.72], [5.41, 1.71, 9.87], [3.62, 3.43, 10.0], [2.06, 2.02, 10.44], [6.33, 3.84, 10.73], [2.71, 5.18, 11.05], [3.63, 0.9, 11.38], [4.77, 2.7, 11.68], [0.93, 1.3, 12.12], [2.7, 3.01, 12.24], [4.48, 4.72, 12.36], [6.04, 3.31, 12.8], [7.18, 5.12, 13.11], [2.7, 0.85, 13.44], [4.48, 2.18, 13.73], [3.34, 4.0, 14.05], [1.78, 2.6, 14.48], [5.4, 4.32, 14.6], [0.94, 0.39, 14.75], [7.47, 4.63, 15.17], [3.6, 0.79, 15.49], [5.42, 2.12, 15.76], [3.61, 3.47, 16.1], [4.74, 5.26, 16.48], [6.31, 3.87, 16.76], [5.41, 0.04, 17.01], [1.81, 1.67, 17.16], [3.31, 0.14, 17.58], [4.45, 2.07, 17.65], [4.39, 2.32, 29.25], [3.04, 0.91, 27.31], [4.39, 2.31, 25.32], [3.04, 0.92, 23.32], [4.38, 2.34, 21.35], [3.03, 0.9, 19.44], [1.69, 2.32, 29.25], [5.74, 0.91, 27.31], [1.69, 2.31, 25.32], [5.75, 0.91, 23.33], [1.69, 2.37, 21.32], [5.8, 0.86, 19.38], [7.09, 5.12, 29.25], [5.74, 3.72, 27.31], [7.09, 5.12, 25.32], [5.74, 3.72, 23.34], [7.1, 5.08, 21.31], [5.56, 3.7, 19.25], [4.39, 5.12, 29.25], [3.04, 3.72, 27.31], [4.39, 5.12, 25.32], [3.03, 3.72, 23.34], [4.38, 5.09, 21.36], [2.81, 3.71, 18.71]], "largest_force_eV_per_A": 0.015}, "run_times": ["structure search with the learned potential PET-MAD and D3 (64 atoms): 148 s on 16 vCPUs (AMD EPYC).", "r²SCAN+rVV10 relaxation of a slab in our DFT code, 7 runs (24 to 64 atoms): 23 to 185 s each on 16 vCPUs (AMD EPYC, Intel Xeon).", "r²SCAN+rVV10 single point of a slab in our DFT code, 7 runs (24 to 64 atoms): 34 to 343 s each on 16 vCPUs (AMD EPYC, Intel Xeon)."]}